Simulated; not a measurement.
{"material": "SrSnO₃/LaLuO₃ on BaSnO₃(001)", "family": "junctions of perovskite oxides", "design": {"substrate": "BaSnO3", "face": "001", "first": "SrSnO3", "second": "LaLuO3"}, "junction": "SrSnO₃/LaLuO₃ on BaSnO₃(001)", "structure": "perovskite", "substrate": "BaSnO₃", "face": "(001)", "method": {"program": "dft", "version": "0.2.0 for most permittivities and relaxations of superlattices", "settings": "PAW at 520 eV. Each layer is relaxed in r²SCAN as a strained bulk crystal. Its band edges are those of a dielectric-dependent hybrid, which is PBE0 with its share of exact exchange set once to the inverse of the layer's electronic permittivity in r²SCAN. r²SCAN adds the shifts from a finer k-mesh and from spin–orbit coupling. The potentials at the atoms of an r²SCAN superlattice line up the two layers, whose middles are held while the interfaces relax, and the barriers are the mean of its two interfaces'."}, "check_against_measurements": {"summary": "The barrier for holes was compared with five measured junctions (Schafranek et al., 2011; Treske et al., 2015; Baniecki et al., 2017; Kim et al., 2019; Hoffmann et al., 2026), which are too few for a verdict. Two of the five are photoemission values that their authors think 0.3 and 0.4 eV too small, and two more junctions were left out since laboratories disagree. Its mean error was 0.58 eV in a value, more than the measured values' mean size of 0.34 eV, and 0.43 eV in a change between two junctions, which beats predicting no change (0.73 eV) only through one of the five. Two barriers calculated as 1.1 eV were measured as 0.16 and 0.30 eV, and one calculated as −0.54 eV as 0.15 eV. HSE06, which hadn't been chosen beforehand, did better on the same five, with 0.37 eV in a value and 0.16 eV in a change. The barrier for electrons did worse than predicting no change, with a mean error of 1.2 eV on six junctions, whose values were derived from valence offsets and gaps, or from tunnelling fits that their authors call underestimates (Kim et al., 2017 and 2019; Cho et al., 2021). Alloys and the gaps are unchecked.", "properties": {"barrier for holes": {"bar": "missed, with too few cases, an error in a change of 0.43 eV, against a bar of 0.35 and 0.73 for predicting no change, and an error in a value of 0.58 eV, against a bar of 0.17", "least_change_taken_as_resolved": "0.75 eV"}}, "failed": {"barrier for electrons": "an error in a change of 0.83 eV, against a bar of 0.13 and 0.27 for predicting no change"}}, "warnings": "An alloy is one small ordered cell, the interfaces are undoped, and the atoms don't vibrate. Whether a layer could be grown, or would relax its strain, separate or take another structure, is untested. Each bulk layer keeps a centre of inversion, so a ferroelectric is calculated unpolarised. The superlattice's free planes can polarise. In five junctions with a titanate, barring their moves in the plane changed the r²SCAN line-up by up to 0.05 eV. Relaxed in the DFT code's r²SCAN, eleven alloys' lattice constants lay from 0.1% below to 0.8% above the interpolated ones, so an alloy's strains can be out by that much. Two B cations in equal amounts are in rock-salt order, whose gap may be far from a random alloy's. The layers share an AO plane at one interface and a BO₂ plane at the other, and the barriers are the mean of the two. Those planes leave no charge even where the cations' valences differ, so any electron gas is left out.", "definitions": "The barrier for electrons is the second layer's conduction edge less the first's, and that for holes is the first's valence edge less the second's. Of the four methods, the last is the result, and the only one that the check against measurements speaks of. The substrate only sets the lattice in the plane. Strain is positive under tension, against a lattice that in an alloy is interpolated linearly between calculated ones.", "barriers_from_the_first_layer_into_the_second_eV": {"r²SCAN": {"electrons": 2.96, "holes": -0.73}, "HSE06": {"electrons": 3.572, "holes": -0.515}, "dielectric-dependent hybrid": {"electrons": 3.53, "holes": -0.639}, "that hybrid with spin–orbit coupling": {"electrons": 3.533, "holes": -0.852}}, "calculated_alignment": "staggered (type II)", "layers": [{"material": "SrSnO₃", "is_an_ordered_model_of_an_alloy": false, "strains_along_the_cell_vectors_in_the_plane_percent": [2.08, 2.08], "principal_strains_in_the_plane_percent": [2.08, 2.08], "strain_along_the_growth_percent": -1.52, "mean_bonds_A": {"Sn–O": 2.078}, "mean_B_O_B_angles_degrees": {"in the plane": 159.9, "across the plane": 155.3}, "electronic_permittivity_r2scan": 4.06, "share_of_exact_exchange": 0.246, "orbitals_of_the_edges_r2scan": {"valence": {"O 2p": 0.992, "Sr 4p": 0.005}, "conduction": {"O 2s": 0.223, "O 2p": 0.232, "Sn 5s": 0.447, "Sr 4s": 0.007, "Sr 5s": 0.091}}, "gap_eV": {"r²SCAN": 2.355, "HSE06": 3.242, "dielectric-dependent hybrid": 3.923, "that hybrid with spin–orbit coupling": 3.928}, "structure_before_relaxing_A": {"symbols": ["O", "O", "O", "O", "O", "O", "O", "O", "O", "O", "O", "O", "Sn", "Sn", "Sn", "Sn", "Sr", "Sr", "Sr", "Sr"], "cell": [[5.842, 0.0, 0.0], [0.0, 5.842, 0.0], [0.0, 0.0, 7.99467]], "positions": [[1.31445, 1.60655, -0.199855], [4.23545, 1.31445, 0.199855], [1.60655, 4.52755, -0.199855], [4.52755, 4.23545, 0.199855], [0.292116, 0.0, 1.998667], [2.628884, 2.921, 1.998667], [1.31445, 1.60655, 4.19719], [4.23545, 1.31445, 3.797479], [1.60655, 4.52755, 4.19719], [4.52755, 4.23545, 3.797479], [-0.292116, 0.0, 5.996002], [3.213116, 2.921, 5.996002], [0.0, 0.0, 0.0], [2.921, 2.921, 0.0], [0.0, 0.0, 3.997335], [2.921, 2.921, 3.997335], [2.921, 0.0, 1.998667], [0.0, 2.921, 1.998667], [2.921, 0.0, 5.996002], [0.0, 2.921, 5.996002]]}, "structure_after_relaxing_A": {"symbols": ["O", "O", "O", "O", "O", "O", "O", "O", "O", "O", "O", "O", "Sn", "Sn", "Sn", "Sn", "Sr", "Sr", "Sr", "Sr"], "cell": [[5.842, 0.0, 0.0], [0.0, 5.842, 0.0], [0.0, 0.0, 7.97135]], "positions": [[1.309164, 1.609281, 7.673696], [4.230164, 1.311719, 0.297654], [1.611836, 4.530281, 7.673696], [4.532836, 4.232719, 0.297654], [0.426843, 0.092197, 1.992838], [2.494157, 3.013197, 1.992838], [1.309164, 1.609281, 4.28333], [4.230164, 1.311719, 3.688021], [1.611836, 4.530281, 4.28333], [4.532836, 4.232719, 3.688021], [5.415157, -0.092197, 5.978513], [3.347843, 2.828803, 5.978513], [-0.0, 0.0, 0.0], [2.921, 2.921, 0.0], [0.0, 0.0, 3.985675], [2.921, 2.921, 3.985675], [2.952897, -0.149087, 1.992838], [-0.031897, 2.771913, 1.992838], [2.889103, 0.149087, 5.978513], [0.031897, 3.070087, 5.978513]]}}, {"material": "LaLuO₃", "is_an_ordered_model_of_an_alloy": false, "strains_along_the_cell_vectors_in_the_plane_percent": [-1.23, -1.23], "principal_strains_in_the_plane_percent": [-1.23, -1.23], "strain_along_the_growth_percent": 1.19, "mean_bonds_A": {"Lu–O": 2.201}, "warning": "The spin–orbit shift of a valence edge with Lu 4f in it is r²SCAN's, and is too large. In LaLuO₃ the DFT code gives 0.21 eV in r²SCAN, and 0.04 eV in the hybrid itself.", "mean_B_O_B_angles_degrees": {"in the plane": 142.5, "across the plane": 141.6}, "electronic_permittivity_r2scan": 4.37, "share_of_exact_exchange": 0.229, "orbitals_of_the_edges_r2scan": {"valence": {"O 2p": 0.665, "Lu 5p": 0.006, "Lu 4f": 0.29, "La 5p": 0.005, "La 5d": 0.025, "La 4f": 0.008}, "conduction": {"O 2p": 0.018, "Lu 5d": 0.311, "La 5d": 0.125, "La 4f": 0.546}}, "gap_eV": {"r²SCAN": 4.585, "HSE06": 6.299, "dielectric-dependent hybrid": 6.814, "that hybrid with spin–orbit coupling": 6.608}, "structure_before_relaxing_A": {"symbols": ["O", "O", "O", "O", "O", "O", "O", "O", "O", "O", "O", "O", "Lu", "Lu", "Lu", "Lu", "La", "La", "La", "La"], "cell": [[5.842, 0.0, 0.0], [0.0, 5.842, 0.0], [0.0, 0.0, 8.42756]], "positions": [[1.31445, 1.60655, -0.210691], [4.23545, 1.31445, 0.210691], [1.60655, 4.52755, -0.210691], [4.52755, 4.23545, 0.210691], [0.292097, 0.0, 2.10689], [2.628903, 2.921, 2.10689], [1.31445, 1.60655, 4.424471], [4.23545, 1.31445, 4.003089], [1.60655, 4.52755, 4.424471], [4.52755, 4.23545, 4.003089], [-0.292097, 0.0, 6.32067], [3.213097, 2.921, 6.32067], [0.0, 0.0, 0.0], [2.921, 2.921, 0.0], [0.0, 0.0, 4.21378], [2.921, 2.921, 4.21378], [2.921, 0.0, 2.10689], [0.0, 2.921, 2.10689], [2.921, 0.0, 6.32067], [0.0, 2.921, 6.32067]]}, "structure_after_relaxing_A": {"symbols": ["O", "O", "O", "O", "O", "O", "O", "O", "O", "O", "O", "O", "Lu", "Lu", "Lu", "Lu", "La", "La", "La", "La"], "cell": [[5.842, 0.0, 0.0], [0.0, 5.842, 0.0], [0.0, 0.0, 8.464541]], "positions": [[1.153194, 1.770396, 7.916285], [4.074194, 1.150604, 0.548256], [1.767806, 4.691396, 7.916285], [4.688806, 4.071604, 0.548256], [0.687268, 0.267936, 2.116135], [2.233732, 3.188936, 2.116135], [1.153194, 1.770396, 4.780526], [4.074194, 1.150604, 3.684014], [1.767806, 4.691396, 4.780526], [4.688806, 4.071604, 3.684014], [5.154732, -0.267936, 6.348405], [3.608268, 2.653064, 6.348405], [0.0, 0.0, -0.0], [2.921, 2.921, -0.0], [-0.0, 0.0, 4.23227], [2.921, 2.921, 4.23227], [3.003494, -0.259789, 2.116135], [-0.082494, 2.661211, 2.116135], [2.838506, 0.259789, 6.348405], [0.082494, 3.180789, 6.348405]]}}], "superlattice": {"thicknesses_A": {"LaLuO₃": 23.3, "SrSnO₃": 25.9}, "atoms_held": [1, 3, 6, 8, 11, 14, 17, 20, 23, 26, 29, 31, 34, 36, 39, 42, 45, 48, 51, 53, 56, 59, 63, 66, 70, 73, 76, 79, 82, 85, 89, 92, 95, 98, 102, 105, 108, 111, 115, 118], "structure_before_relaxing_A": {"symbols": ["O", "O", "O", "O", "O", "O", "O", "O", "O", "O", "O", "O", "O", "O", "O", "O", "O", "O", "O", "O", "O", "O", "O", "O", "O", "O", "O", "O", "O", "O", "O", "O", "O", "Lu", "Lu", "Lu", "Lu", "Lu", "Lu", "Lu", "Lu", "Lu", "Lu", "Lu", "La", "La", "La", "La", "La", "La", "La", "La", "La", "La", "La", "O", "O", "O", "O", "O", "O", "O", "O", "O", "O", "O", "O", "O", "O", "O", "O", "O", "O", "O", "O", "O", "O", "O", "O", "O", "O", "O", "O", "O", "O", "O", "O", "O", "O", "O", "O", "O", "O", "O", "Sn", "Sn", "Sn", "Sn", "Sn", "Sn", "Sn", "Sn", "Sn", "Sn", "Sn", "Sn", "Sn", "Sr", "Sr", "Sr", "Sr", "Sr", "Sr", "Sr", "Sr", "Sr", "Sr", "Sr", "Sr", "Sr"], "cell": [[5.842, 0.0, 0.0], [0.0, 5.842, 0.0], [0.0, 0.0, 49.184375]], "positions": [[1.153194, 1.770396, 48.63612], [1.153194, 1.770396, 7.916285], [1.153194, 1.770396, 16.380826], [4.074194, 1.150604, 9.012797], [4.074194, 1.150604, 17.477338], [1.767806, 4.691396, 48.63612], [1.767806, 4.691396, 7.916285], [1.767806, 4.691396, 16.380826], [4.688806, 4.071604, 9.012797], [4.688806, 4.071604, 17.477338], [0.687268, 0.267936, 2.116135], [0.687268, 0.267936, 10.580676], [0.687268, 0.267936, 19.045217], [2.233732, 3.188936, 2.116135], [2.233732, 3.188936, 10.580676], [2.233732, 3.188936, 19.045217], [1.153194, 1.770396, 4.780526], [1.153194, 1.770396, 13.245067], [1.153194, 1.770396, 21.709608], [4.074194, 1.150604, 3.684014], [4.074194, 1.150604, 12.148555], [4.074194, 1.150604, 20.613096], [1.767806, 4.691396, 4.780526], [1.767806, 4.691396, 13.245067], [1.767806, 4.691396, 21.709608], [4.688806, 4.071604, 3.684014], [4.688806, 4.071604, 12.148555], [4.688806, 4.071604, 20.613096], [5.154732, 5.574064, 6.348405], [5.154732, 5.574064, 14.812946], [3.608268, 2.653064, 6.348405], [3.608268, 2.653064, 14.812946], [3.608268, 2.653064, 23.277487], [-0.0, -0.0, 0.0], [-0.0, -0.0, 8.464541], [-0.0, -0.0, 16.929082], [2.921, 2.921, 8.464541], [2.921, 2.921, 16.929082], [-0.0, -0.0, 4.23227], [-0.0, -0.0, 12.696811], [-0.0, -0.0, 21.161352], [2.921, 2.921, 4.23227], [2.921, 2.921, 12.696811], [2.921, 2.921, 21.161352], [3.003494, 5.582211, 2.116135], [3.003494, 5.582211, 10.580676], [3.003494, 5.582211, 19.045217], [5.759506, 2.661211, 2.116135], [5.759506, 2.661211, 10.580676], [5.759506, 2.661211, 19.045217], [2.838506, 0.259789, 6.348405], [2.838506, 0.259789, 14.812946], [0.082494, 3.180789, 6.348405], [0.082494, 3.180789, 14.812946], [0.082494, 3.180789, 23.277487], [1.309164, 1.609281, 24.972671], [1.309164, 1.609281, 32.944021], [1.309164, 1.609281, 40.915371], [4.230164, 1.311719, 25.567979], [4.230164, 1.311719, 33.539329], [4.230164, 1.311719, 41.510679], [4.230164, 1.311719, 0.297654], [1.611836, 4.530281, 24.972671], [1.611836, 4.530281, 32.944021], [1.611836, 4.530281, 40.915371], [4.532836, 4.232719, 25.567979], [4.532836, 4.232719, 33.539329], [4.532836, 4.232719, 41.510679], [4.532836, 4.232719, 0.297654], [0.426843, 0.092197, 27.263163], [0.426843, 0.092197, 35.234513], [0.426843, 0.092197, 43.205863], [2.494157, 3.013197, 27.263163], [2.494157, 3.013197, 35.234513], [2.494157, 3.013197, 43.205863], [1.309164, 1.609281, 29.553655], [1.309164, 1.609281, 37.525005], [1.309164, 1.609281, 45.496355], [4.230164, 1.311719, 28.958346], [4.230164, 1.311719, 36.929696], [4.230164, 1.311719, 44.901046], [1.611836, 4.530281, 29.553655], [1.611836, 4.530281, 37.525005], [1.611836, 4.530281, 45.496355], [4.532836, 4.232719, 28.958346], [4.532836, 4.232719, 36.929696], [4.532836, 4.232719, 44.901046], [5.415157, 5.749803, 23.277488], [5.415157, 5.749803, 31.248838], [5.415157, 5.749803, 39.220188], [5.415157, 5.749803, 47.191538], [3.347843, 2.828803, 31.248838], [3.347843, 2.828803, 39.220188], [3.347843, 2.828803, 47.191538], [-0.0, -0.0, 25.270325], [-0.0, -0.0, 33.241675], [-0.0, -0.0, 41.213025], [2.921, 2.921, 25.270325], [2.921, 2.921, 33.241675], [2.921, 2.921, 41.213025], [2.921, 2.921, -0.0], [-0.0, -0.0, 29.256], [-0.0, -0.0, 37.22735], [-0.0, -0.0, 45.1987], [2.921, 2.921, 29.256], [2.921, 2.921, 37.22735], [2.921, 2.921, 45.1987], [2.952897, 5.692913, 27.263163], [2.952897, 5.692913, 35.234513], [2.952897, 5.692913, 43.205863], [5.810103, 2.771913, 27.263163], [5.810103, 2.771913, 35.234513], [5.810103, 2.771913, 43.205863], [2.889103, 0.149087, 23.277488], [2.889103, 0.149087, 31.248838], [2.889103, 0.149087, 39.220188], [2.889103, 0.149087, 47.191538], [0.031897, 3.070087, 31.248838], [0.031897, 3.070087, 39.220188], [0.031897, 3.070087, 47.191538]]}, "structure_after_relaxing_A": {"symbols": ["O", "O", "O", "O", "O", "O", "O", "O", "O", "O", "O", "O", "O", "O", "O", "O", "O", "O", "O", "O", "O", "O", "O", "O", "O", "O", "O", "O", "O", "O", "O", "O", "O", "Lu", "Lu", "Lu", "Lu", "Lu", "Lu", "Lu", "Lu", "Lu", "Lu", "Lu", "La", "La", "La", "La", "La", "La", "La", "La", "La", "La", "La", "O", "O", "O", "O", "O", "O", "O", "O", "O", "O", "O", "O", "O", "O", "O", "O", "O", "O", "O", "O", "O", "O", "O", "O", "O", "O", "O", "O", "O", "O", "O", "O", "O", "O", "O", "O", "O", "O", "O", "Sn", "Sn", "Sn", "Sn", "Sn", "Sn", "Sn", "Sn", "Sn", "Sn", "Sn", "Sn", "Sn", "Sr", "Sr", "Sr", "Sr", "Sr", "Sr", "Sr", "Sr", "Sr", "Sr", "Sr", "Sr", "Sr"], "cell": [[5.842, 0.0, 0.0], [0.0, 5.842, 0.0], [0.0, 0.0, 49.184375]], "positions": [[1.206016, 1.834419, 48.946961], [1.153194, 1.770396, 7.916285], [1.159301, 1.76533, 16.367211], [4.074194, 1.150604, 9.012797], [4.072461, 1.157672, 17.486723], [1.828646, 4.679719, 48.964008], [1.767806, 4.691396, 7.916285], [1.757071, 4.688259, 16.371555], [4.688806, 4.071604, 9.012797], [4.677481, 4.086057, 17.510032], [0.636608, 0.260257, 2.161626], [0.687268, 0.267936, 10.580676], [0.680106, 0.279801, 19.040503], [2.308455, 3.140958, 2.107019], [2.233732, 3.188936, 10.580676], [2.23063, 3.189741, 19.034617], [1.158413, 1.779324, 4.779675], [1.153194, 1.770396, 13.245067], [1.046704, 1.854824, 21.615149], [4.069548, 1.155249, 3.670994], [4.074194, 1.150604, 12.148555], [4.049883, 1.151407, 20.631143], [1.775264, 4.701055, 4.754587], [1.767806, 4.691396, 13.245067], [1.710985, 4.658571, 21.648084], [4.706681, 4.065813, 3.68595], [4.688806, 4.071604, 12.148555], [4.674716, 4.069593, 20.70571], [5.146164, 5.573147, 6.356533], [5.154732, 5.574064, 14.812946], [3.614564, 2.651449, 6.34844], [3.608268, 2.653064, 14.812946], [3.478378, 2.786007, 23.303117], [0.041564, 0.012939, 0.038267], [0.0, 0.0, 8.464541], [-0.00516, 0.006998, 16.931228], [2.921, 2.921, 8.464541], [2.918449, 2.924807, 16.931899], [-0.019752, 0.008718, 4.249103], [0.0, 0.0, 12.696811], [0.017842, 0.012085, 21.140995], [2.942625, 2.927744, 4.243938], [2.921, 2.921, 12.696811], [2.871144, 2.917124, 21.142849], [2.95861, 5.617798, 2.089691], [3.003494, 5.582211, 10.580676], [2.996048, 5.589562, 19.061104], [5.766189, 2.67715, 2.096325], [5.759506, 2.661211, 10.580676], [5.746568, 2.674238, 19.08585], [2.830157, 0.262005, 6.348647], [2.838506, 0.259789, 14.812946], [0.088274, 3.182423, 6.349501], [0.082494, 3.180789, 14.812946], [0.069949, 3.186049, 23.206584], [1.258408, 1.662763, 24.903883], [1.309164, 1.609281, 32.944021], [1.309762, 1.608051, 40.909433], [4.205716, 1.291857, 25.642868], [4.230164, 1.311719, 33.539329], [4.231393, 1.308799, 41.504763], [4.089065, 1.305218, 0.517597], [1.600698, 4.516358, 24.918712], [1.611836, 4.530281, 32.944021], [1.612178, 4.529751, 40.909409], [4.55261, 4.212059, 25.627297], [4.532836, 4.232719, 33.539329], [4.536494, 4.230975, 41.503063], [4.556237, 4.125229, 0.529361], [0.454846, 0.104614, 27.251346], [0.426843, 0.092197, 35.234513], [0.434669, 0.093848, 43.203519], [2.480203, 3.014854, 27.25474], [2.494157, 3.013197, 35.234513], [2.492041, 3.015806, 43.204478], [1.312445, 1.606011, 29.555057], [1.309164, 1.609281, 37.525005], [1.322354, 1.617444, 45.497228], [4.234517, 1.30705, 28.962216], [4.230164, 1.311719, 36.929696], [4.233608, 1.322458, 44.880136], [1.616077, 4.528192, 29.54817], [1.611836, 4.530281, 37.525005], [1.635121, 4.536852, 45.4988], [4.536358, 4.230682, 28.957856], [4.532836, 4.232719, 36.929696], [4.540578, 4.222973, 44.868984], [5.348882, 5.668048, 23.309121], [5.419856, 5.746931, 31.245586], [5.415157, 5.749803, 39.220188], [5.411282, 5.729948, 47.146515], [3.347134, 2.829189, 31.245535], [3.347843, 2.828803, 39.220188], [3.386277, 2.807838, 47.226906], [-0.033287, 0.014637, 25.269255], [0.0, 0.0, 33.241675], [0.002014, -0.001626, 41.211403], [2.954139, 2.918604, 25.265103], [2.921, 2.921, 33.241675], [2.921476, 2.919834, 41.21585], [2.881662, 2.948335, 0.062182], [0.006736, -0.0029, 29.251903], [0.0, 0.0, 37.22735], [-0.001705, 0.003581, 45.189855], [2.922139, 2.914105, 29.251571], [2.921, 2.921, 37.22735], [2.938157, 2.928926, 45.206324], [2.959228, 5.670471, 27.291207], [2.952897, 5.692913, 35.234513], [2.956655, 5.690294, 43.202491], [5.814939, 2.763804, 27.280976], [5.810103, 2.771913, 35.234513], [5.815012, 2.768811, 43.193286], [2.865199, 0.197165, 23.254659], [2.892379, 0.146436, 31.255334], [2.889103, 0.149087, 39.220188], [2.906558, 0.192371, 47.151007], [0.03244, 3.069026, 31.253962], [0.031897, 3.070087, 39.220188], [0.043843, 3.09971, 47.133517]]}}, "run_times": ["r²SCAN relaxation of a strained layer in the DFT code, 4 runs (20 atoms): 25 to 85 s each on 16 vCPUs (AMD EPYC).", "r²SCAN bands and permittivity of a strained layer in the DFT code, 2 runs (20 atoms): 79 to 155 s each on 16 vCPUs (AMD EPYC, Intel Xeon).", "r²SCAN, HSE06, dielectric-dependent hybrid and spin–orbit levels of a strained layer in the DFT code, 2 runs (20 atoms): 102 to 380 s each on 16 vCPUs (AMD EPYC, Intel Xeon).", "r²SCAN relaxation of the superlattice (120 atoms): 354 s on 16 vCPUs (Intel Xeon)."]}